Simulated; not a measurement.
{"formula": "BaNiF4", "space_group": "Cmc2_1", "property": "the electronic and static permittivities, Born charges and optical vibrations at Γ", "method": {"name": "the dielectric response, starting from the crystal as relaxed in RPBE", "program": "our DFT code", "run_in": "RPBE", "as_run": ["Our DFT code calculated the response to a field and the vibrations at Γ by perturbation theory in RPBE, for the relaxed crystal, in its magnetic order and averaged over that order's domains."], "by_quantity": ["birefringence: RPBE, of the electrons alone, at long wavelengths; in size", "refractive index: RPBE, of the electrons alone, at long wavelengths"], "in_general": "Perturbation theory gives the electronic permittivity and, except in most magnets, the Born charges. Where it can't take the ground state's functional, another stands in. Harmonic vibrations give the ions' part. Against measurements, r²SCAN's electronic permittivity was typically 5% off (HSE06's 2%), at worst 31% high or 66% low, and the top frequency 3%. Across 120 crystals, r²SCAN's static permittivity was typically 4% off below 20, and 21% above. Our DFT code gives the electrons' response and force constants. A repeat uses VASP. Our own scripts take slopes where runs give only forces or Berry phases, impose symmetry and sum rules, find the modes, and apply Gonze and Lee's formulas."}, "notes": ["Our DFT code calculated the response to a field and the vibrations at Γ by perturbation theory in RPBE, for the relaxed crystal, in its magnetic order and averaged over that order's domains."], "values": {"electronic_permittivity": 2.82, "static_permittivity": 13.7, "refractive_index": 1.68, "birefringence": 0.172, "lowest_optical_vibration_at_Γ_in_cm⁻¹": 43, "highest_vibration_at_Γ_without_the_longitudinal_shift_in_cm⁻¹": 415, "highest_vibration_at_Γ_with_the_longitudinal_shift_in_cm⁻¹": 436}, "structure": {"cell": {"a": 4.255, "b": 15.241, "c": 5.971}, "sites": [["Ba", "4a", 0, 0.1482, 0], ["Ni", "4a", 0, 0.4146, 0.0445], ["F", "4a", 0, 0.0819, 0.5559], ["F", "4a", 0, 0.3034, 0.2332], ["F", "4a", 0, 0.3405, 0.7667], ["F", "4a", 0, 0.4723, 0.3634]], "relaxed_in": "RPBE", "starting_structure": "a measured one from the Crystallography Open Database"}, "notes_on_the_results": {"notes": ["Electronic permittivity ε∞, with the ions held: 3.14 along a, 2.56 along b and 2.76 along c, with a mean of 2.82. Well below the gap and above the vibrations, the mean gives a refractive index of 1.680, and the birefringence is 0.172.", "Born charges in e, as means over directions: Ba +2.68 (principal values +2.32, +2.84 and +2.87), Ni +2.16, F1 −1.21 (principal values −1.98, −0.98 and −0.67), F2 −1.26 (principal values −1.53, −1.18 and −1.08), F3 −1.24 (principal values −1.61, −1.21 and −0.91), F4 −1.12 (principal values −1.63, −0.87 and −0.86). For a shift and a field along c they are +2.73, +2.23, −0.95, −1.19, −1.50 and −1.32.", "Static permittivity, with the ions free and the cell held: 11.3 along a, 19.8 along b and 10.2 along c, with a mean of 13.7. Of the 10.9 that the ions add to the mean, 4.17 comes from the vibration at 43 cm⁻¹ (kinetic energy 58% Ba, 32% F and 10% Ni), 1.46 from that at 200 cm⁻¹ (58% F and 41% Ni) and 0.91 from that at 83 cm⁻¹ (52% Ba, 27% F and 20% Ni). The polar vibrations' mean frequency, weighted by what each adds and taken over inverse squares, is 63 cm⁻¹.", "Optical vibrations at Γ, without the longitudinal shift, run from 43 to 415 cm⁻¹, and number 33. The lowest one's kinetic energy is 58% Ba, 32% F and 10% Ni, and the highest one's 96% F. With the field that a long polar wave brings, the highest frequency in any direction is 436 cm⁻¹, and that vibration's kinetic energy is 74% F and 24% Ni."]}, "run_times": {"this_calculation": ["Our DFT code, RPBE DFPT Γ-point phonons, permittivity and Born charges with their ground state (24 atoms, 40 k-points, 160-point k-mesh for the field's response in a reduced basis, spin-polarised): 2.0 h on 16 vCPUs (Intel Xeon)."]}}